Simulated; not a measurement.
{"formula": "MgHgZn2Se4", "space_group": "I-42m", "property": "point defect", "of": {"defect": "La on Hg's site"}, "method": {"name": "r²SCAN+rVV10 supercell at one k-point, searched from several starting structures in PBEsol, corrected for its size, and set against HSE06's band edges", "program": "VASP 6.6.1, with our DFT code for the band edges and the permittivity, and pydefect 0.10.1 for the correction"}, "notes": ["Charges from +1 to −1 were calculated, in a supercell of 48 atoms whose images lie 10.9 Å apart. There, at one mean-value k-point, away from Γ, VASP relaxed ten defect structures with PBEsol, and then, with r²SCAN+rVV10, the best at each charge that the defect held. A relaxation stops, often at its first step in the second functional, once it is predicted to gain under 4 meV more in the first or 8 meV in the second, and that gain is counted. One that runs out of steps may have up to 50 meV left. The size correction (after Kumagai and Oba) uses a static permittivity of 10.7 to 10.8 by axis.", "Only the nearest neighbours are listed, so longer bonds may be left out.", "The remaining notes are on the crystal's structure and ground state.", "The gap in r²SCAN+rVV10 is typically 20 to 30% too narrow, by our tests.", "With spin–orbit coupling a gap in r²SCAN+rVV10 is usually too narrow, so it needn't be nearer the real one than the gap without."], "caution": "Some of these results are doubtful; see the notes after them.", "values": {"stable_charges": null, "transition_levels": null, "formation_energy_with_fermi_level_at_valence_band_top_eV": null, "formation_energy_with_fermi_level_in_mid_gap_eV": null}, "structure": {"cell": {"a": 5.789, "c": 11.845}, "sites": [["Mg", "2a", 0, 0, 0], ["Hg", "2b", 0, 0, 0.5], ["Zn", "4d", 0, 0.5, 0.25], ["Se", "8i", 0.2421, 0.2421, 0.1352]], "relaxed_in": "r²SCAN+rVV10", "starting_structure": "a calculated one from the Alexandria database"}, "ground_state": {"method": "r²SCAN+rVV10", "program": "our DFT code", "energy_above_hull_meV_per_atom": 29, "magnetic_order": "none"}, "notes_on_the_results": {"notes": ["The band edges are HSE06's, by our DFT code, 2.0 eV apart. Aligned by the mean electrostatic potential, HSE06's valence-band top lies 0.30 eV below r²SCAN+rVV10's, and its conduction-band bottom 0.23 eV above r²SCAN+rVV10's, whose gap is 1.44 eV with the supercell's settings. These values leave out spin–orbit coupling, which narrows the ground state's gap by 0.11 eV. Unless it is said below, a deep level stays put while those edges move, so its depth changes by that edge's shift.", "The defect's levels aren't settled, since at a charge of −1 the whole cell rearranged. Started from the same rearrangement, the perfect supercell gains nothing that matters in PBEsol, so the rearrangement is the defect's own, and reaches too far for this cell.", "The study goes on without counting those runs of the defect, so none of the numbers below is settled. That leaves no calculated state at a charge of −1, though one there may be stable. It may lie far lower, so any formation energy below may be far too high, and any charge beyond those that were calculated is a guess. As the Fermi level rises through the gap, the defect's charge goes from +1 to 0. (+1/0) is shallow: no deeper state of its electron was found, and a hydrogen-like model with a calculated band mass of 0.14 free-electron masses binds it by roughly 0.017 eV.", "At a charge of +1, it has 4 Se at 2.84 Å, where Hg had 4 Se at 2.65 Å.", "Formation energy, not settled: 1.68 eV with the Fermi level in mid-gap (0.69 eV at the valence-band top and 2.65 eV at the conduction-band bottom), under the conditions of growth that favour the defect most, with chemical potentials, counted from the elements at 0 K, of −5.13 eV for La and 0.00 eV for Hg, in equilibrium with elemental Hg, solid HgSe from the Materials Project and solid La₁₀Se₁₉ from the Materials Project. These energies put the crystal 29 meV per atom above its competing phases of other formulas, which is within the functional's error, so it is taken as level with them, which narrows the chemical potentials' range or fixes them.", "At a charge of −1 at least one starting structure didn't settle, or rearranged the whole cell, and is left out. Where La has a partly filled d or f shell, its levels are less sure, since r²SCAN misplaces such a shell. At a charge of −1 the extra electrons spread widely from each of the search's usual starting structures that settled in PBEsol, whose conduction band lies too low. So four distorted starting structures were relaxed again at a k-point where that band lies 0.40 eV higher. The lowest structure that kept those electrons localised is the best at that charge back at the usual k-point, but its distortion reaches too far for this cell. A DX centre isn't ruled out.", "These further numbers aren't settled. A state at a charge of −1 isn't counted, since the whole cell rearranged. If it is counted, then by r²SCAN+rVV10's own states, at +1 and −1, the uncounted state at a charge of −1 misses being stable by 0.20 eV."], "on_the_method": {"known_error": "Twenty donors' levels were 0.15 eV from measured ones on average, but the seven deeper than 0.1 eV were 0.4 off and the worst 1.4; formation energies were 0.5 eV off for Schottky and Frenkel pairs, nearly all in halides, and a like calculation of neutral oxygen vacancies was 0.8 eV off."}}, "run_times": {"this_property": ["Our DFT code, r²SCAN single point, 2 runs (8 atoms): 5 s (75 k-points) and 17 s (200 k-points) on 4 vCPUs (AMD EPYC).", "Our DFT code, r²SCAN single point with band energies, 2 runs (8 atoms, 75 k-points): 11 s (bands at 3 k-points) and 13 s (bands at 49 k-points) on 4 vCPUs (AMD EPYC).", "Our DFT code, HSE06 single point (8 atoms, 75 k-points): 39 s on 16 vCPUs (AMD EPYC).", "Our DFT code, r²SCAN single point with band energies (8 atoms, 5×5×5 k-mesh, bands at 4 k-points): 11 s on 4 vCPUs (AMD EPYC).", "Our DFT code, r²SCAN DFPT Γ-point phonons, permittivity and Born charges with their ground state (8 atoms, 147 k-points, further k-points of its own for the field's response): 54 s on 16 vCPUs (AMD EPYC).", "pydefect, finite-size charge corrections, 12 runs: 2 to 4 s each on 4 vCPUs (AMD EPYC), summing to 38 s.", "Its runs, timed or not, include those on the perfect crystal, and any on an element, but not those behind its hull of competing phases."]}}